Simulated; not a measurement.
{"formula": "FeP4", "space_group": "P2_1/c", "property": "point defect", "of": {"defect": "interstitial H"}, "method": {"name": "r²SCAN supercell at one k-point, searched from several starting structures in PBEsol, corrected for its size, and set against HSE06's band edges", "program": "VASP 6.6.1, with our DFT code for the band edges and the permittivity, and pydefect 0.10.1 for the correction", "known_error": "Hydrogen's levels were 0.07 eV from measured ones on average in eight semiconductors; formation energies were 0.5 eV off for Schottky and Frenkel pairs, nearly all in halides, and a like calculation of neutral oxygen vacancies was 0.8 eV off."}, "notes": ["Charges from +1 to −1 were calculated, in a supercell of 120 atoms whose images lie 10.4 Å apart. There, at one mean-value k-point, away from Γ, VASP relaxed 13 defect structures with PBEsol, and then, with r²SCAN, the best at each charge that the defect held. A relaxation stops, often at its first step in the second functional, once it is predicted to gain under 4 meV more in the first or 8 meV in the second, and that gain is counted. One that runs out of steps may have up to 50 meV left. The size correction (after Kumagai and Oba) uses a static permittivity of 19 to 21 by axis.", "H₂ is taken as no richer than at 1000 K and 1 bar, and all else is at 0 K.", "Only its likeliest places were calculated, so a lower one may have been missed. Only the nearest neighbours are listed, so longer bonds may be left out. HSE06 may make the gap of a non-magnetic compound of Fe far too wide, as it does pyrite's by over 1 eV, so levels may lie nearer one edge or both than is given. The edges' error also passes into the formation energies of charged states, and of those with a shallow or localised carrier.", "The remaining notes are on the crystal's structure and ground state.", "A real form can lie above another if it is made at high pressure or temperature. DFT can also misrank two forms, as r²SCAN puts rutile above anatase, and hcp Co above bcc.", "r²SCAN puts the magnetic metals Cr, Fe and Co too low in energy beside many of their compounds, so one that has been made can seem unstable, most of all where that element is among its competing phases.", "The gap in r²SCAN is typically 20 to 30% too narrow, by our tests."], "caution": "Some of these results are doubtful; see the notes after them.", "structure": {"cell": {"a": 4.615, "b": 13.641, "c": 6.997, "beta": 101.57}, "sites": [["Fe", "2a", 0, 0, 0], ["Fe", "4e", 0.1426, 0.1695, 0.3812], ["P", "4e", 0.0725, 0.7249, 0.8644], ["P", "4e", 0.1961, 0.5535, 0.2506], ["P", "4e", 0.2636, 0.6129, 0.6953], ["P", "4e", 0.3455, 0.1072, 0.1465], ["P", "4e", 0.3686, 0.056, 0.5706], ["P", "4e", 0.4927, 0.2195, 0.9686]], "relaxed_in": "r²SCAN", "starting_structure": "a calculated one from the Materials Project"}, "values": {"host_band_gap_eV": 2.04, "stable_charges": [1, -1], "transition_levels": [{"charges": "+1/-1", "above_valence_band_eV": 1.42, "below_conduction_band_eV": 0.62}], "formation_energy_with_fermi_level_at_valence_band_top_eV": {"+1": 0.55, "-1": 3.4}, "formation_energy_with_fermi_level_in_mid_gap_eV": 1.57, "growth_for_these_energies": {"favours_the_defect": "most", "chemical_potentials_from_elements_at_0_K_eV": {"H": -0.71}, "in_equilibrium_with": ["H₂ gas at 1000 K and 1 bar"]}}, "ground_state": {"method": "r²SCAN", "program": "our DFT code", "energy_above_hull_meV_per_atom": 6, "magnetic_order": "none"}, "notes_on_the_results": {"notes": ["Aligned by the mean electrostatic potential, HSE06's valence-band top lies 0.50 eV below r²SCAN's, and its conduction-band bottom 0.32 eV above r²SCAN's, whose gap is 1.22 eV with the supercell's settings. Unless it is said below, a deep level stays put while those edges move, so its depth changes by that edge's shift.", "The level (+1/−1) takes more than one electron at once (negative U), and there the charge 0 lies 0.44 eV higher.", "At a charge of +1, it has 1 Fe at 1.51 Å and 1 P at 1.66 Å. At a charge of −1, it has 1 P at 1.45 Å.", "At a charge of 0 the defect can capture an electron from the conduction-band bottom, which frees 1.07 eV. Its luminescence isn't settled, since its level (0/−1) turns on whether one of its orbitals moves with a band edge, which is in doubt, so these numbers are only for information. The atoms then rearrange, by 7.5 amu^½ Å in mass-weighted distance, and give 0.69 eV to phonons, so the emission peaks at 0.38 eV. An atom moves by 1.5 Å or more, so that distance is too long if a like site lies nearer. By the forces that set off that motion, the phonons' mean energy is 10 meV, and so the Huang–Rhys factor is 72. That makes the band 0.19 eV wide at half its height in the cold, and 0.45 eV at 300 K. The two states' parabolas cross 0.05 eV up, which is the classical barrier to capture without light. Any error in HSE06's gap passes into these energies. This capture is at the level (0/−1), 0.98 eV above the valence-band top and 1.07 eV below the conduction-band bottom. That isn't among the levels above, since the state at a charge of 0 misses being stable by 0.44 eV where it comes nearest. In that state, with one unpaired electron and 60% of the atoms' spin on one Fe, it has 1 Fe at 1.55 Å and 1 P at 1.60 Å.", "These numbers aren't settled, and are only for information. With the Fermi level at the valence-band top, the formation energy came out at 2.42 eV at a charge of 0.", "The remaining notes are on the crystal's structure and ground state.", "The crystal lies 6 meV per atom above another structure of this formula, a measured one (COD 1539808) in space group C2/c."]}, "run_times": {"this_property": ["Our DFT code, r²SCAN single point (30 atoms, 20 k-points): 12 s on 4 vCPUs (Intel Xeon 6975P-C).", "Our DFT code, HSE06 single point with band energies (30 atoms, 36 k-points, bands at 7 k-points): 5.0 min on 32 vCPUs (AMD EPYC).", "Our DFT code, r²SCAN single point with band energies (30 atoms, 56 k-points, bands at 4 k-points): 18 s on 4 vCPUs (AMD EPYC).", "Our DFT code, r²SCAN DFPT Γ-point phonons, permittivity and Born charges with their ground state (30 atoms, 56 k-points, further k-points of its own for the field's response): 2.9 min on 16 vCPUs (AMD EPYC).", "pydefect, finite-size charge corrections, 15 runs: 2 to 3 s each on 4 vCPUs (AMD EPYC), summing to 42 s.", "Its runs, timed or not, include those on the perfect crystal, and any on an element, but not those behind its hull of competing phases."]}}